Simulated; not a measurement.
{"formula": "Na4Ho3TmSe8", "space_group": "R-3m", "property": "effective masses", "method": {"name": "r²SCAN+rVV10 without spin–orbit coupling or phonons, as the bare bands' conductivity masses, averaged over each edge's carriers at 300 K", "program": "Our DFT code and BoltzTraP2 26.3.1", "known_error": "We have no test with 4f electrons in the core, and in our tests against HSE06 with spin–orbit coupling, r²SCAN's mean masses were 8% off for the electrons of 12 semiconductors and 13% off for the holes of nine, which were mostly too light."}, "notes": ["A carrier's mass is the harmonic mean over directions.", "The distance to the next band is the least at one k-point, among the states within 0.1 eV of the edge.", "Real 4f levels, which are left out, can lie within the gap, and then take the place of a band edge.", "Spin–orbit coupling splits a degenerate valence top, and can make the holes' density-of-states mass lighter.", "The calculated cell is nearly 4 copies of a smaller one. That folds the bands, so the next band can be the same one, brought from another wavevector.", "The remaining notes are on the crystal's structure and ground state.", "Ho and Tm are calculated as trivalent, with their 4f electrons held in the core, so those moments and levels are left out. Their PAW files are pslibrary's, regenerated with an added f projector that was set by agreement with VASP.", "Tm's empty 4f level may really lie below the conduction band, and narrow the gap.", "The gap in r²SCAN+rVV10 is usually too narrow, unless a real 4f level lies inside it."], "structure": {"cell": {"a": 8.151, "c": 20.58}, "sites": [["Na", "3a", 0, 0, 0], ["Na", "9e", 0.5, 0, 0], ["Ho", "9d", 0.5, 0, 0.5], ["Tm", "3b", 0, 0, 0.5], ["Se", "6c", 0, 0, 0.244], ["Se", "18h", 0.1657, 0.8343, 0.577]], "relaxed_in": "r²SCAN+rVV10", "starting_structure": "a calculated one from the Alexandria database"}, "values": {"electron_mass_mₑ": 0.52, "electron_masses_by_direction_mₑ": {"in the ab plane": 0.46, "along c": 0.7}, "electron_density_of_states_mass_mₑ": 1.1, "effective_density_of_conduction_states_at_300_K_per_cm3": 2.9e+19, "distance_to_the_next_conduction_band_eV": 0.01, "hole_mass_mₑ": 0.72, "hole_masses_by_direction_mₑ": {"in the ab plane": 0.52, "along c": 3.0}, "hole_density_of_states_mass_mₑ": 1.4, "effective_density_of_valence_states_at_300_K_per_cm3": 4.3e+19, "distance_to_the_next_valence_band_eV": 0.0}, "ground_state": {"method": "r²SCAN+rVV10", "program": "our DFT code", "energy_above_hull_meV_per_atom": 0, "magnetic_order_without_4f_moments": "none"}, "notes_on_the_results": {"notes": ["Two bands meet at the valence top, to within 5 meV."]}, "run_times": {"this_property": ["Our DFT code, r²SCAN+rVV10 single point with band energies (16 atoms, 3×3×3 k-mesh, bands at 19 k-points): 25 s on 4 vCPUs (Intel Xeon).", "Our DFT code, r²SCAN+rVV10 single point with band energies, 5 runs (16 atoms, 3×3×3 k-mesh): from 18 s (bands at 235 k-points) to 82 s (bands at 320 k-points) on 16 vCPUs (Intel Xeon), summing to 4.2 min.", "BoltzTraP2, band interpolation and Boltzmann transport (16 atoms, 6 bands, 595 irreducible k-points): 8 s on 4 vCPUs (AMD EPYC).", "Together these used 70 vCPU-minutes."]}}